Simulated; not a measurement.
{"formula": "LaIr2", "space_group": "Fd-3m", "property": "plasma frequency and Fermi velocity", "method": {"name": "r²SCAN", "program": "The DFT code and BoltzTraP2 26.3.1", "known_error": "In our tests on 28 metals, its plasma frequencies missed the measured ones by 13% in the median and were mostly too high, most of all in the magnets Fe and FeSn, at 1.7 and 2.6 times the measured."}, "notes": ["BoltzTraP2 interpolated the bands from 165 irreducible k-points. The sums over the Fermi surface are at 300 K, without spin–orbit coupling. The plasma frequency is Drude's, unscreened. All electrons are taken to have one mean free path λ, which isn't calculated. Correlations that make electrons heavier are left out."], "caution": "The crystal's structure or ground state is in some doubt; see the notes after the results.", "values": {"plasma_frequency_eV": 2.51, "rms_fermi_velocity_1e5_m_per_s": 3.98, "resistivity_times_mean_free_path_1e-16_ohm_m2": 31.7}, "structure": {"origin_choice": 2, "cell": {"a": 7.702}, "sites": [["La", "8a", 0.125, 0.125, 0.125], ["Ir", "16d", 0.5, 0.5, 0.5]], "relaxed_in": "r²SCAN", "starting_structure": "a measured one from the Crystallography Open Database"}, "ground_state": {"method": "r²SCAN", "program": "dft", "energy_above_hull_meV_per_atom": 0, "magnetic_order": "none"}, "notes_on_the_results": {"notes": ["The remaining notes are on the crystal's structure and ground state.", "Spin–orbit coupling takes the ground state's density of states at the Fermi level from 0.31 to 0.56 per eV per atom. So large a change may come from a sharp peak, and is then unreliable."]}, "run_times": {"this_property": ["r²SCAN single point with band energies, 5 runs (6 atoms, 7×7×7 k-mesh): from 3 s (bands at 35 k-points) to 29 s (bands at 320 k-points) on 4 vCPUs, summing to 60 s.", "BoltzTraP2, band interpolation and Boltzmann transport, 3 runs (6 atoms, 6 bands): from 3 s (35 irreducible k-points) to 6 s (165 irreducible k-points) on 4 vCPUs (Intel Xeon), summing to 14 s.", "Together these used 4.9 vCPU-minutes."]}}